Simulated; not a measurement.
{"formula": "SrCaCuF6", "space_group": "C2/c", "property": "orbital make-up of the electronic states", "method": {"name": "r²SCAN+U (U = 3 eV on Cu), with Löwdin's projections of the states", "program": "our DFT code", "known_error": "In our tests on eleven compounds of Cr to Ni, VASP's U, which acts on other orbitals than our DFT code's, gave the d states 1 to 9 points more of the valence edge, in one made the lowest empty state another band's, and moved the d states' centre up by up to 0.4 eV and the anion's p down by up to 0.6 in the five where those were compared, while another choice of orbitals often changes a share by 10 to 60% of itself."}, "notes": ["Our DFT code projects the states on free atoms' orbitals, made orthogonal by Löwdin's method, and our own script averages over energy, so counts and shares are approximate.", "A shell's centre is the mean energy of the middle 80% of its filled states, over all its element's atoms, and its marks are the means around their 10% and 90% points. Its count includes its share of the bonds, so a formally empty shell has one too.", "What a shell has below the lowest energy that is counted, as in the 2s bands of N, O and F, is left out, so its count can be short.", "Energies are from the valence-band top, and states are counted down to −12 eV. A shell may have gaps between its marks, so its centre is a mean and needn't be a level. Weight in a distant band can pull a mark far out, and the centre too.", "The U lowers the filled states of the shell that it acts on and raises the empty ones, so these figures depend on its size.", "The shares of the highest filled and the lowest empty state are means over any states that are degenerate with them. Those within 0.3 eV can differ, since a flatter band nearby can outweigh that state.", "The rest of the states lies in shells that aren't named, such as most elements' outer s, or in no orbital, as between the atoms. Most metals' empty p shells aren't projected on, so their neighbours' counts and shares take in part of that weight.", "The empty d shells of Sr and Ca are projected on for the shares, and not for the counts.", "The d shells of Sr and Ca are wide enough to take in part of the neighbours' states, so their weight in the filled states can be too high.", "The remaining notes are on the crystal's structure and ground state.", "In our tests on five chlorides and bromides, the gap in r²SCAN with a U was up to 1.5 eV too narrow. We have tested no fluoride, whose gap may be several eV too narrow.", "r²SCAN+U can choose the wrong magnetic order, or give one to a crystal that really has none.", "With a U, an order of the d orbitals can distort a crystal far more than it really does."], "caution": "The crystal's structure or ground state is in some doubt; see the notes after the results.", "structure": {"cell": {"a": 5.478, "b": 9.878, "c": 10.265, "beta": 91.49}, "sites": [["Sr", "4a", 0, 0, 0], ["Ca", "4e", 0, 0.3345, 0.25], ["Cu", "4e", 0, 0.6633, 0.25], ["F", "8f", 0.1464, 0.4925, 0.6371], ["F", "8f", 0.1518, 0.1845, 0.6349], ["F", "8f", 0.2055, 0.1659, 0.1468]], "relaxed_in": "r²SCAN+U (U = 3 eV on Cu)", "starting_structure": "a calculated one from the Alexandria database"}, "values": {"filled_shells": {"Cu 3d": {"electrons_per_atom": 9.1, "centre_eV": -2.99, "lower_mark_eV": -4.9, "upper_mark_eV": -0.8}, "F 2p": {"electrons_per_atom": 5.8, "centre_eV": -2.71, "lower_mark_eV": -4.2, "upper_mark_eV": -1.7}}, "shares_within_0.3_eV_of_the_valence_band_top_percent": {"Cu 3d": 55, "F 2p": 41, "Sr 4d": 1, "the rest": 2}, "shares_within_0.3_eV_of_the_conduction_band_bottom_percent": {"Cu 3d": 80, "F 2p": 16, "Sr 4d": 1, "the rest": 3}, "shares_of_the_highest_filled_state_percent": {"Cu 3d": 54, "F 2p": 44, "the rest": 2}, "shares_of_the_lowest_empty_state_percent": {"Cu 3d": 81, "F 2p": 15, "Sr 4d": 1, "the rest": 3}, "other_spins_edge_below_the_valence_band_top_eV": 0.54, "other_spins_edge_above_the_conduction_band_bottom_eV": 2.64, "top_and_bottom_have_opposite_spins": false}, "ground_state": {"method": "r²SCAN+U", "program": "our DFT code", "energy_above_hull_meV_per_atom": 96, "magnetic_order": "ferromagnetic", "kind_of_order_is_decided_in_this_method": false}, "notes_on_the_results": {"notes": ["The remaining notes are on the crystal's structure and ground state.", "The crystal's relaxation began in space group P-31c with 18 atoms in the primitive cell, and didn't keep that symmetry.", "The magnetic order is undecided, since the lowest states are too close to rank with confidence.", "The gap depends on the order: in r²SCAN+U and on the same k-points, another state, with opposed spins and no net moment, has a gap that is 0.09 eV wider.", "The electrons with a U may settle in several states, and this is the lowest that a search found in this cell."]}, "run_times": {"this_property": ["Our DFT code, r²SCAN+U single point with density of states, 2 runs (18 atoms, 108 k-points, 864-point k-mesh for the density of states, spin-polarised): 89 to 95 s each on 16 vCPUs (AMD EPYC).", "Of these, the runs added for the analysis of the shells (methods run: r²SCAN+U) used 24 vCPU-minutes.", "Of these, the runs added for the analysis of the band edges (methods run: r²SCAN+U) used 25 vCPU-minutes.", "A calculation may also rest on runs that weren't added for it."]}}